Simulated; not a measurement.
{"formula": "InSnVCl6", "space_group": "P312", "property": "refractive index and optical absorption", "method": {"name": "r²SCAN+U+rVV10 by independent particles, moved to HSE06's gap, without excitons, local fields, phonons or spin–orbit coupling", "program": "dft", "known_error": "We have no test on magnets, and in our tests on 54 other crystals with direct gaps over 1.2 eV, it missed the refractive index measured below the gap by 3% on average."}, "notes": ["HSE06 can hold up moments and open a false gap in a compound that is really a metal, as many with one d electron or a mixed valence are.", "The onsets share the error of HSE06's gap. In our tests on 44 magnetic insulators of 3d metals, HSE06 missed the measured gap, mostly an edge of absorption, by 0.7 eV on average, and was usually too wide.", "The remaining notes are on the crystal's structure and ground state.", "In our tests on five chlorides and bromides, the gap in r²SCAN with a U was up to 1.5 eV too narrow.", "r²SCAN+U+rVV10 can choose the wrong magnetic order, or give one to a crystal that really has none."], "caution": "Some of these results are doubtful; see the notes after them.", "values": {"refractive_index_at_long_wavelengths": 2.11, "electronic_permittivity": 4.47, "refractive_index_at_589_nm": 1.71, "refractive_index_at_589_nm_by_polarisation": {"across c": 1.59, "along c": 2.11}, "birefringence_at_long_wavelengths": 0.186, "birefringence_at_589_nm": 0.517, "abbe_number": null, "onset_of_direct_absorption_at_1_per_μm_eV": 1.71, "onset_above_band_gap_eV": 0.05, "onset_of_direct_absorption_at_10_per_μm_eV": 1.74, "direct_absorption_at_589_nm_per_μm": 14, "efficiency_of_an_ideal_solar_cell_0.5_μm_thick_by_direct_absorption_percent": 25.8}, "structure": {"cell": {"a": 6.878, "c": 6.386}, "sites": [["In", "1a", 0, 0, 0], ["Sn", "1d", "1/3", "2/3", 0.5], ["V", "1f", "2/3", "1/3", 0.5], ["Cl", "6l", 0.388, 0.0438, 0.7194]], "relaxed_in": "r²SCAN+U+rVV10 (U = 1 eV on V)", "starting_structure": "a calculated one from the Alexandria database"}, "ground_state": {"method": "r²SCAN+U+rVV10", "program": "dft", "energy_above_hull_meV_per_atom": 137, "magnetic_order": "ferromagnetic", "kind_of_order_is_decided_in_this_method": false}, "notes_on_the_results": {"notes": ["Every transition is moved up by 1.16 eV, which makes the least direct gap 1.71 eV, as in HSE06. The band gap in HSE06 is 1.66 eV, and without phonons nothing is absorbed between the two.", "The transition across r²SCAN+U+rVV10's least direct gap, at M, is weak: its Kane energy 2|p|²/m is 0.18 eV, as a mean over polarisations (0.27 across c and 0.00 along c). No transition at that point up to 3.0 eV higher has a mean Kane energy of 1 eV. But absorption is strong just above that gap, so the transition across the least direct gap doesn't describe the edge.", "Some polarisation reaches 1 per μm at 1.71 eV, and at 1.83 eV all of them do, a spread of 0.12 eV. By axis, it is first reached at 1.71 eV across c and 1.83 eV along c.", "Up to 9 eV, the mean ε₂, smoothed by 0.1 eV, has 5 peaks, of which the lowest in energy and the most prominent are 2.8 at 1.9 eV, 2.2 at 4.0 eV, 5.0 at 5.9 eV and 4.8 at 6.9 eV.", "Light of 589 nm lies above the direct gap, so the index there is the real part of a complex one, which we haven't tested and which can change fast with the wavelength. The mean index doesn't rise from 656 nm to 486, where it is 2.18 and 1.96, so it has no Abbe number.", "Sunlight (AM1.5G) offers 23.7 mA/cm² above the band gap of 1.66 eV, of which a film 500 nm thick on a mirror, with no reflection at its front, absorbs 20.6 by direct transitions. With only the radiative loss of a perfect absorber with that gap, a film's efficiency would be 25.8%. That is as uncertain as the absorption near the edge.", "The shift exceeds the gap that it corrects, so the strength of the absorption near the edge is uncertain. Where that absorption is strong, the index is uncertain too, even at long wavelengths. In a magnet one shift for all transitions is crude, and those within an ion's own shell, which colour many such crystals, are missing.", "The remaining notes are on the crystal's structure and ground state.", "The magnetic order is undecided, since the lowest states are too close to rank with confidence.", "The gap depends on the order: in r²SCAN+U+rVV10 and on the same k-points, another state, with opposed spins and no net moment, has a gap that is 0.17 eV wider."]}, "run_times": {"this_property": ["HSE06 single point with band energies (9 atoms, 36 k-points, bands at 3 k-points, spin-polarised): 68 s on 16 vCPUs (Intel Xeon).", "r²SCAN+U+rVV10 single point with independent-particle optics (9 atoms, 192 k-points, 94 bands, k·p interpolation between the k-points, spin-polarised): 50 s on 16 vCPUs (Intel Xeon).", "r²SCAN+U+rVV10 single point with independent-particle optics (9 atoms, 192 k-points, 1 k-point for the optics, 20 empty bands, spin-polarised): 62 s on 16 vCPUs (Intel Xeon).", "Together these used 48 vCPU-minutes."]}}